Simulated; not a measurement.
{"formula": "CaYRu4", "space_group": "F-43m", "property": "electric field gradients and quadrupole couplings", "method": {"name": "r²SCAN", "program": "dft", "known_error": "In our tests on 74 crystals, none a known magnet or with a U, 83 quadrupole couplings lay typically 10% from the measured ones, but small ones can be far off, and in four salts with nearly degenerate d orbitals Fe's Mössbauer splittings were mostly 1.6 to 3 times too large."}, "notes": ["The gradients are for atoms at rest. Vzz is the tensor's principal value of largest size. A coupling is the size of eQVzz/h, for the isotope's tabulated quadrupole moment Q (Stone, IAEA, INDC(NDS)-0833, 2021).", "The gradients are those of the magnetic state, whose order, uneven filling of the orbitals or slight distortion can give a site a gradient or an asymmetry that the structure's symmetry forbids. Where it makes a site's atoms differ, the largest is given. An NQR line leaves out the hyperfine field of that order, which would split it.", "The remaining notes are on the crystal's structure and ground state.", "r²SCAN can give a metal moments that are too large, or that the real one lacks, and can choose the wrong order."], "caution": "The crystal's structure or ground state is in some doubt; see the notes after the results.", "values": {"sites": {"Ca": {"Vzz_1e21_V_per_m2": 0.0}, "Y": {"Vzz_1e21_V_per_m2": 0.0}, "Ru": {"Vzz_1e21_V_per_m2": -3.82, "asymmetry": 0.0, "Vzz_axis": "along ⟨111⟩", "isotope": "101Ru", "quadrupole_coupling_size_MHz": 42.5, "highest_NQR_line_MHz": 12.7}}}, "structure": {"cell": {"a": 7.54}, "sites": [["Ca", "4a", 0, 0, 0], ["Y", "4c", 0.25, 0.25, 0.25], ["Ru", "16e", 0.625, 0.625, 0.625]], "relaxed_in": "r²SCAN", "starting_structure": "a calculated one from the Alexandria database"}, "ground_state": {"method": "r²SCAN", "program": "dft", "energy_above_hull_meV_per_atom": 59, "magnetic_order": "ferromagnetic"}, "notes_on_the_results": {"notes": ["Among the atoms of Ru, Vzz lies along 4 different directions.", "By Löwdin's projections, Ru's d orbitals hold 7.28 electrons, and dxy + dx²−y² − (dxz + dyz)/2 − dz² is +0.23, with z along the axis of Vzz. These counts move charge from anions to cations, so they compare only between sites with like neighbours, and to about 0.03 electron. A positive imbalance makes Vzz more positive, but uneven p orbitals, which aren't counted, often outweigh it.", "The remaining notes are on the crystal's structure and ground state.", "The ground state leaves out spin–orbit coupling, which is strong on Ru, and can change or remove the moments, and with them the order and any gap."]}, "run_times": {"this_property": ["r²SCAN single point with electric field gradients (6 atoms, 16×16×16 k-mesh, spin-polarised): 38 s on 16 vCPUs (AMD EPYC).", "r²SCAN single point with electric field gradients (6 atoms, 12×12×12 k-mesh, spin-polarised): 69 s on 4 vCPUs (Intel Xeon).", "r²SCAN single point (6 atoms, 1,024 k-points, spin-polarised): 44 s on 4 vCPUs (AMD EPYC).", "Together these used 18 vCPU-minutes."]}}